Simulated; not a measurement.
{"formula": "Mg8CuIn2", "space_group": "Immm", "property": "electric field gradients and quadrupole couplings", "method": {"name": "r²SCAN", "program": "dft", "known_error": "In our tests on 74 crystals, 83 quadrupole couplings of various elements lay typically 10% from the measured ones, and within 25% four times in five, though small ones can be far off."}, "notes": ["The gradients are for atoms at rest. Vzz is the tensor's principal value of largest size. A coupling is the size of eQVzz/h, for the isotope's tabulated quadrupole moment Q (Stone, IAEA, INDC(NDS)-0833, 2021). A site's number counts its element's sites in the structure's order.", "Spin–orbit coupling is left out, which can move the gradients at and beside In. In our tests it moved some heavy elements' by next to nothing, and Bi's in Bi₂Se₃ by over half."], "caution": "Some of these results are doubtful; see the notes after them.", "structure": {"cell": {"a": 4.875, "b": 6.624, "c": 14.568}, "sites": [["Mg", "4g", 0, 0.2354, 0], ["Mg", "4i", 0, 0, 0.1837], ["Mg", "8l", 0, 0.2434, 0.3668], ["Cu", "2b", 0, 0.5, 0.5], ["In", "4j", 0.5, 0, 0.3205]], "relaxed_in": "r²SCAN", "starting_structure": "a calculated one from the Alexandria database"}, "values": {"sites": {"Mg1": {"Vzz_1e21_V_per_m2": -0.63, "asymmetry": 0.74, "isotope": "25Mg", "quadrupole_coupling_size_MHz": 3.05, "highest_NQR_line_MHz": 0.842}, "Mg2": {"Vzz_1e21_V_per_m2": 0.26, "asymmetry": 0.73, "isotope": "25Mg", "quadrupole_coupling_size_MHz": 1.26, "highest_NQR_line_MHz": 0.35}, "Mg3": {"Vzz_1e21_V_per_m2": 1.21, "asymmetry": 0.87, "isotope": "25Mg", "quadrupole_coupling_size_MHz": 5.83, "highest_NQR_line_MHz": 1.58}, "Cu": {"Vzz_1e21_V_per_m2": 1.22, "asymmetry": 0.9, "Vzz_axis": "along c", "isotope": "63Cu", "quadrupole_coupling_size_MHz": 6.47, "highest_NQR_line_MHz": 3.64}, "In": {"Vzz_1e21_V_per_m2": -3.5, "asymmetry": 0.22, "isotope": "115In", "quadrupole_coupling_size_MHz": 65.3, "highest_NQR_line_MHz": 10.8}}}, "ground_state": {"method": "r²SCAN", "program": "dft", "energy_above_hull_meV_per_atom": 36, "magnetic_order": "none"}, "notes_on_the_results": {"notes": ["At Cu, a coarser mesh of k-points changes the gradient by 8%.", "By Löwdin's projections, Cu's d orbitals hold 9.86 electrons, and dxy + dx²−y² − (dxz + dyz)/2 − dz² is 0.00, with z along the axis of Vzz. These counts move charge from anions to cations, so they compare only between sites with like neighbours, and to about 0.03 electron. A positive imbalance makes Vzz more positive, but uneven p orbitals, which aren't counted, often outweigh it.", "At Mg1, Mg2, Mg3 and In, a coarser mesh of k-points may change the gradient by up to a quarter, or by 0.04 × 10²¹ V/m² where it is small.", "Where the asymmetry is near 1, Vzz's sign and axis say little."]}, "run_times": {"this_property": ["r²SCAN single point with electric field gradients, 2 runs (11 atoms): 10 s (432 k-points) and 17 s (960 k-points) on 16 vCPUs (AMD EPYC).", "r²SCAN single point (11 atoms, 432 k-points): 13 s on 16 vCPUs (AMD EPYC).", "Together these used 11 vCPU-minutes."]}}